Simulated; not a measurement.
{"material": "amorphous SiO₂/largely crystalline HfO₂ with an oxide layer of Ag", "family": "dipole layers between amorphous silica and largely crystalline hafnia", "design": {"dopant": "Ag", "codopant": null, "share": 50}, "added_cations_1e14_per_cm2": {"Ag": 7.26}, "method": "Learned potentials made this structure. NEP89 quenched the two films, and PET-MAD relaxed them, and then, with every mass set to 25 u, melted the middle of the stack at 5000 K, held it at 3200 K for 4.5 ps, cooled it to 1400 K in 9 ps and then to 100 K, and relaxed it. r²SCAN at 500 eV (PAW, Γ point, dipole correction) then relaxed it for up to 12 steps, towards 0.12 eV/Å. Atoms tagged 0 stayed where the potentials put them, and those tagged 2 moved as one body. The undoped stacks' and crystalline oxides' values were calculated beforehand in the DFT code, with the same PAW files. A threshold shift is the vacuum step of a blank, which is the same stack with a layer of HfO₂, less this stack's.", "check_against_measurements": "This method missed its check: for six elements, differences between mean shifts were 0.32 V off, where 0.25 was allowed and predicting no change gives 0.44. That supports a large change's direction, and not its size. The other quantities are unchecked. No measured shift was compared for Ag.", "limits": "There is no silicon channel, gate metal or fixed charge, and the layer was put at the interface by hand. The potentials have no explicit long-range electrostatics. PET-MAD's energies favour large dipoles more than r²SCAN's do, so it probably exaggerates differences between layers. The slab's free faces can set its gap. The melt's height is fixed by an assumed volume for each oxide, which the added thickness mostly repeats.", "note": "This is one small glass. Its step scatters from glass to glass by 0.6 to 1.2 V, depending on the layer, so only the mean of many is a prediction. A state's shares are as the DFT code divides it among the atoms, and another division would give other shares.", "zero_of_the_shifts": "The blank only adds HfO₂ to HfO₂, which should shift nothing, yet its vacuum step lies 0.26 ± 0.05 V from that of the stack with no layer, for an unknown cause. So the zero of these shifts is unsure by about that much, and those from the blank were mostly more negative than the measured ones.", "threshold_shift_of_all_cells_V": {"mean": -0.943, "standard_error": 0.082, "cells": 121, "mean_from_the_stack_with_no_layer": -0.669}, "r2SCAN": {"vacuum_step_hafnia_less_silica_eV": 0.302, "slab_gap_eV": 1.608, "highest_filled_state_shares": {"O": 0.46, "Si": 0.0, "Hf": 0.04, "Ag": 0.5}, "lowest_empty_state_shares": {"O": 0.39, "Si": 0.02, "Hf": 0.04, "Ag": 0.55}, "threshold_shift_V": -1.593, "largest_force_left_eV_per_angstrom": 0.091, "dopants": {"Ag": {"effective_coordination_number": 2.93, "oxygen_bond_angstrom": 2.281, "share_of_its_oxygens_on_Si": 0.11, "share_of_its_oxygens_on_Hf": 1.0}}, "Si_O_Si_bridges": 46, "oxygens_on_one_Si": 4, "O_O_bonds": 0}, "structure_from_the_learned_potentials": {"cell_angstrom": [10.5, 10.5, 29.0], "elements": "O Si O Si O O O Si Si Si Si O O O O O O O Si O O O O O O O O Si Si O O O Si Si Si Si O O O O O Si O Si Si O O Si O O O Si Si Si O O Si O O O O O O O O O O Si Si O O Si O O O Hf Hf O O O O Hf Hf O O Hf O O O Hf Hf O Hf O O O O O O Hf Hf Hf O Hf Hf O O O O O O O O O Hf Hf Hf O O O O Hf Hf O O O Hf O O Hf O Hf Hf O Hf O O O O Hf O O O O Ag Ag Ag Ag O O Ag O Ag Ag Ag O", "tags": "000111001000100001110011001000101100001100001110000111111100111110111110122111221122221221111121112222111211111111122221222222111121212122122222111111111111", "positions_angstrom": [[5.39, 8.342, 6.08], [2.246, 3.444, 6.164], [2.34, 6.485, 8.148], [3.531, 8.889, 11.23], [9.132, 5.195, 10.964], [7.866, 6.862, 13.443], [1.194, 2.421, 5.446], [0.856, 8.887, 6.662], [7.716, 4.836, 10.319], [4.861, 2.137, 6.778], [2.404, 6.354, 6.518], [0.125, 1.775, 7.771], [9.558, 9.382, 10.782], [1.341, 10.381, 6.224], [5.27, 7.155, 8.395], [6.27, 3.005, 6.79], [5.158, 4.375, 8.638], [2.988, 3.891, 10.052], [1.907, 1.028, 11.322], [5.362, 6.52, 12.765], [3.773, 2.955, 5.871], [7.704, 4.504, 8.674], [8.569, 0.39, 12.692], [3.475, 4.738, 12.531], [3.962, 6.274, 6.15], [1.108, 8.76, 8.26], [2.473, 8.009, 10.377], [6.443, 4.4, 7.643], [5.823, 9.786, 6.693], [7.312, 9.922, 6.104], [7.305, 0.161, 10.402], [1.628, 7.661, 5.924], [4.82, 5.035, 13.329], [6.087, 2.737, 11.859], [0.986, 2.712, 8.751], [5.941, 8.342, 9.251], [6.418, 5.698, 6.651], [5.719, 9.681, 8.322], [3.122, 10.471, 11.105], [9.771, 8.908, 13.565], [4.353, 1.982, 8.329], [0.433, 1.247, 6.268], [5.031, 0.62, 6.22], [8.786, 10.09, 6.657], [9.879, 9.921, 12.333], [5.02, 8.581, 10.58], [3.516, 8.492, 12.79], [1.553, 7.498, 9.161], [9.752, 8.802, 6.394], [9.444, 0.815, 5.805], [1.853, 4.984, 5.828], [2.484, 3.886, 11.61], [0.126, 5.138, 10.428], [6.83, 7.117, 12.249], [0.732, 0.291, 12.168], [2.359, 2.363, 12.164], [7.161, 10.487, 11.99], [4.943, 2.6, 10.762], [0.121, 3.906, 9.398], [8.699, 10.322, 8.272], [7.547, 8.25, 9.479], [6.885, 6.164, 10.889], [5.774, 3.735, 13.127], [0.379, 6.599, 9.795], [1.446, 1.634, 9.892], [2.088, 3.343, 7.762], [1.118, 4.744, 11.638], [8.38, 9.649, 9.685], [4.322, 3.212, 9.394], [7.309, 3.447, 11.084], [6.228, 1.232, 12.52], [5.295, 6.881, 6.793], [8.943, 4.073, 19.829], [7.886, 0.482, 23.55], [7.558, 9.232, 21.737], [2.199, 0.688, 18.374], [10.239, 9.041, 19.472], [3.375, 2.404, 18.191], [10.327, 0.487, 23.499], [5.03, 9.239, 21.54], [6.116, 9.202, 17.758], [8.006, 8.722, 14.726], [1.196, 3.982, 22.025], [2.636, 3.981, 23.552], [5.077, 7.487, 23.499], [9.032, 5.732, 23.125], [7.772, 10.445, 15.791], [7.886, 3.982, 23.554], [2.309, 2.232, 21.738], [4.968, 2.09, 19.401], [7.417, 7.617, 18.231], [5.906, 8.58, 14.801], [10.197, 2.436, 19.45], [6.236, 0.477, 19.755], [2.636, 0.481, 23.552], [8.386, 7.714, 16.296], [0.974, 9.368, 17.903], [0.714, 0.519, 19.894], [7.558, 2.234, 21.738], [3.781, 5.732, 23.126], [3.782, 9.231, 23.125], [6.446, 3.984, 22.027], [7.649, 3.673, 16.102], [10.393, 5.643, 19.327], [2.318, 7.862, 17.699], [2.308, 9.232, 21.737], [1.366, 6.059, 17.71], [6.298, 7.781, 19.905], [6.74, 5.777, 17.854], [0.76, 2.02, 17.744], [3.613, 0.454, 19.842], [6.0, 2.033, 17.613], [8.541, 1.968, 18.373], [1.025, 7.478, 19.879], [7.33, 0.444, 17.763], [1.195, 0.482, 22.026], [9.032, 2.233, 23.127], [10.327, 3.988, 23.496], [10.281, 2.24, 21.541], [9.096, 7.25, 19.271], [7.887, 7.482, 23.551], [1.196, 7.483, 22.024], [9.032, 9.232, 23.126], [2.636, 7.481, 23.55], [10.28, 9.242, 21.54], [10.28, 5.741, 21.54], [4.827, 9.251, 19.39], [2.924, 7.756, 15.809], [8.567, 9.622, 18.607], [7.657, 3.982, 18.216], [2.308, 5.731, 21.737], [4.253, 7.635, 14.428], [6.446, 7.482, 22.026], [6.136, 3.76, 19.75], [6.445, 0.482, 22.025], [3.47, 9.82, 17.581], [7.559, 5.732, 21.739], [10.327, 7.488, 23.496], [3.736, 7.601, 19.016], [3.781, 2.232, 23.127], [5.031, 2.238, 21.543], [5.076, 3.986, 23.498], [5.077, 0.484, 23.498], [5.03, 5.741, 21.542], [9.873, 2.994, 16.268], [5.078, 4.18, 16.649], [2.498, 4.27, 17.846], [7.355, 1.92, 14.892], [4.52, 5.535, 14.821], [9.461, 4.912, 17.659], [4.904, 10.302, 15.97], [6.925, 8.854, 12.318], [4.668, 5.572, 19.27], [10.19, 6.359, 16.105], [7.899, 5.211, 14.771], [1.029, 3.965, 19.878]]}, "structure_after_r2SCAN": {"cell_angstrom": [10.5, 10.5, 29.0], "elements": "O Si O Si O O O Si Si Si Si O O O O O O O Si O O O O O O O O Si Si O O O Si Si Si Si O O O O O Si O Si Si O O Si O O O Si Si Si O O Si O O O O O O O O O O Si Si O O Si O O O Hf Hf O O O O Hf Hf O O Hf O O O Hf Hf O Hf O O O O O O Hf Hf Hf O Hf Hf O O O O O O O O O Hf Hf Hf O O O O Hf Hf O O O Hf O O Hf O Hf Hf O Hf O O O O Hf O O O O Ag Ag Ag Ag O O Ag O Ag Ag Ag O", "tags": "000111001000100001110011001000101100001100001110000111111100111110111110122111221122221221111121112222111211111111122221222222111121212122122222111111111111", "positions_angstrom": [[5.39, 8.342, 6.08], [2.246, 3.444, 6.164], [2.34, 6.485, 8.148], [3.55, 8.877, 11.246], [9.155, 5.141, 10.986], [8.04, 6.799, 13.307], [1.194, 2.421, 5.446], [0.856, 8.887, 6.662], [7.742, 4.79, 10.32], [4.861, 2.137, 6.778], [2.404, 6.354, 6.518], [0.125, 1.775, 7.771], [9.616, 9.358, 10.712], [1.341, 10.381, 6.224], [5.27, 7.155, 8.395], [6.27, 3.005, 6.79], [5.158, 4.375, 8.638], [3.028, 3.902, 10.066], [1.949, 1.04, 11.305], [5.469, 6.458, 12.726], [3.773, 2.955, 5.871], [7.704, 4.504, 8.674], [8.622, 0.285, 12.682], [3.525, 4.731, 12.568], [3.962, 6.274, 6.15], [1.108, 8.76, 8.26], [2.469, 8.017, 10.38], [6.443, 4.4, 7.643], [5.823, 9.786, 6.693], [7.312, 9.922, 6.104], [7.352, 0.142, 10.405], [1.628, 7.661, 5.924], [4.912, 4.993, 13.327], [6.135, 2.663, 11.859], [0.986, 2.712, 8.751], [5.941, 8.342, 9.251], [6.418, 5.698, 6.651], [5.719, 9.681, 8.322], [3.145, 10.463, 11.112], [9.961, 8.806, 13.436], [4.353, 1.982, 8.329], [0.433, 1.247, 6.268], [5.031, 0.62, 6.22], [8.786, 10.09, 6.657], [9.952, 9.873, 12.263], [5.014, 8.584, 10.553], [3.623, 8.472, 12.794], [1.553, 7.498, 9.161], [9.752, 8.802, 6.394], [9.444, 0.815, 5.805], [1.853, 4.984, 5.828], [2.535, 3.902, 11.628], [0.145, 5.132, 10.443], [6.922, 7.07, 12.205], [0.743, 0.329, 12.112], [2.382, 2.373, 12.159], [7.196, 10.418, 11.991], [4.976, 2.57, 10.761], [0.121, 3.906, 9.398], [8.699, 10.322, 8.272], [7.551, 8.242, 9.442], [6.925, 6.135, 10.826], [5.819, 3.672, 13.106], [0.381, 6.588, 9.791], [1.505, 1.646, 9.866], [2.088, 3.343, 7.762], [1.161, 4.753, 11.638], [8.395, 9.628, 9.674], [4.348, 3.201, 9.411], [7.343, 3.385, 11.058], [6.261, 1.155, 12.496], [5.295, 6.881, 6.793], [9.62, 3.941, 19.737], [8.586, 0.366, 23.473], [8.258, 9.116, 21.659], [2.896, 0.543, 18.316], [10.888, 8.934, 19.406], [4.104, 2.242, 18.064], [11.027, 0.371, 23.422], [5.729, 9.123, 21.463], [6.783, 9.07, 17.69], [8.299, 8.571, 14.694], [1.896, 3.866, 21.948], [3.335, 3.865, 23.474], [5.776, 7.371, 23.421], [9.732, 5.616, 23.048], [8.197, 10.322, 15.701], [8.586, 3.866, 23.477], [3.009, 2.116, 21.66], [5.651, 1.992, 19.336], [8.079, 7.475, 18.164], [6.196, 8.418, 14.791], [10.906, 2.318, 19.362], [6.932, 0.369, 19.659], [3.336, 0.365, 23.474], [8.904, 7.557, 16.164], [1.624, 9.258, 17.871], [1.408, 0.409, 19.824], [8.258, 2.118, 21.661], [4.48, 5.616, 23.049], [4.481, 9.115, 23.048], [7.146, 3.868, 21.949], [8.227, 3.665, 15.99], [11.059, 5.494, 19.244], [2.902, 7.692, 17.792], [3.008, 9.116, 21.66], [2.005, 5.87, 17.666], [6.99, 7.658, 19.832], [7.422, 5.631, 17.803], [1.489, 1.897, 17.673], [4.314, 0.343, 19.775], [6.774, 2.027, 17.601], [9.285, 1.828, 18.243], [1.718, 7.373, 19.766], [7.984, 0.335, 17.742], [1.895, 0.366, 21.949], [9.732, 2.117, 23.05], [11.027, 3.872, 23.418], [10.981, 2.124, 21.464], [9.794, 7.125, 19.138], [8.587, 7.366, 23.474], [1.896, 7.367, 21.946], [9.731, 9.116, 23.049], [3.336, 7.365, 23.472], [10.98, 9.126, 21.462], [10.979, 5.625, 21.463], [5.505, 9.109, 19.321], [3.195, 7.697, 15.807], [9.244, 9.498, 18.499], [8.298, 3.793, 18.14], [3.008, 5.615, 21.66], [4.467, 7.607, 14.412], [7.145, 7.366, 21.948], [6.834, 3.647, 19.711], [7.145, 0.366, 21.948], [4.133, 9.615, 17.564], [8.258, 5.616, 21.662], [11.027, 7.372, 23.419], [4.421, 7.454, 19.008], [4.481, 2.116, 23.05], [5.731, 2.122, 21.466], [5.776, 3.87, 23.421], [5.777, 0.368, 23.42], [5.729, 5.625, 21.464], [10.78, 3.022, 16.127], [5.776, 4.272, 16.541], [3.181, 4.087, 17.692], [8.406, 1.852, 14.988], [4.684, 5.507, 14.818], [10.148, 4.706, 17.561], [5.504, 10.328, 15.967], [6.954, 8.783, 12.227], [5.3, 5.398, 19.204], [10.764, 6.118, 15.952], [8.306, 5.165, 14.623], [1.726, 3.844, 19.796]]}, "run_times": ["melt and quench of 2 cells with the learned potential PET-MAD, 64 runs (156 atoms): 2,082 to 5,046 s each on 4 vCPUs (AMD EPYC, Intel Xeon).", "r²SCAN relaxation, 124 runs (156 atoms): 103 to 966 s each on 16 vCPUs (AMD EPYC, Intel Xeon).", "HSE06 single point, 4 runs (156 atoms): 426 to 676 s each on 16 vCPUs (AMD EPYC, Intel Xeon)."]}